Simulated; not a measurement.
{"formula": "BaCo12B6", "space_group": "R-3m", "property": "electric field gradients and quadrupole couplings", "method": {"name": "r²SCAN", "program": "dft", "known_error": "In our tests on 74 crystals, none a known magnet or with a U, 83 quadrupole couplings lay typically 10% from the measured ones, but small ones can be far off, and in four salts with nearly degenerate d orbitals Fe's Mössbauer splittings were mostly 1.6 to 3 times too large."}, "notes": ["The gradients are for atoms at rest. Vzz is the tensor's principal value of largest size. A coupling is the size of eQVzz/h, for the isotope's tabulated quadrupole moment Q (Stone, IAEA, INDC(NDS)-0833, 2021). A site's number counts its element's sites in the structure's order.", "The gradients are those of the magnetic state, whose order, uneven filling of the orbitals or slight distortion can give a site a gradient or an asymmetry that the structure's symmetry forbids. Where it makes a site's atoms differ, the largest is given. An NQR line leaves out the hyperfine field of that order, which would split it.", "The remaining notes are on the crystal's structure and ground state.", "r²SCAN puts the magnetic metals Cr, Fe and Co too low in energy beside many of their compounds, so one that has been made can seem unstable, most of all where that element is among its competing phases.", "r²SCAN can give a metal moments that are too large, or that the real one lacks, and can choose the wrong order."], "caution": "Some of these results are doubtful; see the notes after them.", "values": {"sites": {"Ba": {"Vzz_1e21_V_per_m2": 7.26, "asymmetry": 0.0, "isotope": "137Ba", "quadrupole_coupling_size_MHz": 41.4, "highest_NQR_line_MHz": 20.7}, "Co1": {"Vzz_1e21_V_per_m2": -3.43, "asymmetry": 0.73, "isotope": "59Co", "quadrupole_coupling_size_MHz": 34.9, "highest_NQR_line_MHz": 7.05}, "Co2": {"Vzz_1e21_V_per_m2": -3.85, "asymmetry": 0.62, "isotope": "59Co", "quadrupole_coupling_size_MHz": 39.1, "highest_NQR_line_MHz": 8.05}, "B": {"Vzz_1e21_V_per_m2": 0.67, "asymmetry": 0.44, "Vzz_axis": "at 84° to its shortest bond (to Co)", "isotope": "11B", "quadrupole_coupling_size_MHz": 0.658, "highest_NQR_line_MHz": 0.34}}}, "structure": {"cell": {"a": 9.502, "c": 7.466}, "sites": [["Ba", "3a", 0, 0, 0], ["Co", "18g", 0.3655, 0, 0.5], ["Co", "18h", 0.0936, 0.9064, 0.3749], ["B", "18h", 0.1449, 0.8551, 0.6272]], "relaxed_in": "r²SCAN", "starting_structure": "a guess, made by putting other elements into another crystal's structure, and relaxing or resizing it with learned potentials"}, "ground_state": {"method": "r²SCAN", "program": "dft", "energy_above_hull_meV_per_atom": 53, "magnetic_order": "ferromagnetic"}, "notes_on_the_results": {"notes": ["By Löwdin's projections, B's p orbital along the axis of Vzz holds 0.88 electrons, and the two across it 0.95 each on average. These counts move charge from anions to cations, so they compare only between sites with like neighbours, and to about 0.03 electron. In our tests an imbalance of under 0.2 electron followed the gradient poorly.", "At Ba, Co1 and Co2, a coarser mesh of k-points may change the gradient by up to a quarter, or by 0.04 × 10²¹ V/m² where it is small."]}, "run_times": {"this_property": ["r²SCAN single point with electric field gradients, 2 runs (19 atoms, spin-polarised): 37 s (8×8×8 k-mesh) and 91 s (11×11×11 k-mesh) on 16 vCPUs (AMD EPYC).", "r²SCAN single point (19 atoms, 8×8×8 k-mesh, spin-polarised): 52 s on 16 vCPUs (AMD EPYC).", "Together these used 48 vCPU-minutes."]}}